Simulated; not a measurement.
{"formula": "K2Co2(SO4)3", "space_group": "P2_12_12_1", "property": "band gap and magnetic moments under pressure", "method": {"name": "r²SCAN+U (U = 2.3 eV on Co), from cells of slightly less and more volume with the shape and atoms relaxed, at 0 K", "program": "dft", "known_error": "In our tests of r²SCAN on nine mostly stiff crystals without moments, the gap's dE/d ln V was on average 1.0 eV from the measured one and its dE/dP 7 meV per GPa, though a soft crystal's error per GPa can be many times that, and those tests say nothing of a magnet's slopes."}, "notes": ["The remaining notes are on the crystal's structure and ground state.", "In our tests on oxides, the gap in r²SCAN with a U missed measured ones by 0.5 eV on average, and was about as often too wide as too narrow.", "r²SCAN+U can choose the wrong magnetic order, or give one to a crystal that really has none.", "With a U, an order of the d orbitals can distort a crystal far more than it really does."], "caution": "Some of these results are doubtful; see the notes after them.", "structure": {"cell": {"a": 9.935, "b": 9.946, "c": 9.95}, "sites": [["K", "4a", 0.0503, 0.0513, 0.0496], ["K", "4a", 0.185, 0.3164, 0.6843], ["Co", "4a", 0.0931, 0.9092, 0.4066], ["Co", "4a", 0.1641, 0.6635, 0.8348], ["S", "4a", 0.0187, 0.221, 0.3777], ["S", "4a", 0.1232, 0.9785, 0.7185], ["S", "4a", 0.2181, 0.3752, 0.0187], ["O", "4a", 0.0011, 0.5809, 0.1703], ["O", "4a", 0.0036, 0.5523, 0.7546], ["O", "4a", 0.0369, 0.8144, 0.2232], ["O", "4a", 0.0573, 0.7445, 0.996], ["O", "4a", 0.0772, 0.3279, 0.0023], ["O", "4a", 0.0979, 0.8345, 0.7392], ["O", "4a", 0.1615, 0.2471, 0.4051], ["O", "4a", 0.1695, 0.0028, 0.5785], ["O", "4a", 0.1903, 0.7275, 0.4633], ["O", "4a", 0.225, 0.0318, 0.8122], ["O", "4a", 0.2407, 0.4999, 0.9407], ["O", "4a", 0.2464, 0.4047, 0.1604]], "relaxed_in": "r²SCAN+U (U = 2.3 eV on Co)", "starting_structure": "a calculated one from the Materials Project"}, "values": {"gap_slope_with_pressure_meV_per_GPa": -18.3, "gap_slope_with_log_volume_eV": 1.12, "least_direct_gap_slope_with_log_volume_eV": 1.12, "log_moment_slope_with_log_volume": 0.0, "hydrostatic_bulk_modulus_GPa": 61.4}, "ground_state": {"method": "r²SCAN+U", "program": "dft", "energy_above_hull_meV_per_atom": 0, "band_gap_eV": 3.55, "magnetic_order": "antiferromagnetic", "kind_of_order_is_decided_in_this_method": false}, "notes_on_the_results": {"notes": ["With 2% less and more volume (steps of 0.02 in ln V), and the shape and atoms relaxed, in the same magnetic order, the pressure changes by +1.28 and −1.18 GPa, which is a bulk modulus of 61.4 GPa. Each 1% of volume changes a by 0.35%, b by 0.33% and c by 0.32%.", "The r²SCAN+U gap changes by −25 meV when squeezed and by +20 meV when stretched, so dE/d ln V is 1.12 eV and dE/dP is −18.3 meV per GPa.", "The gap stays direct, so the least direct gap has nearly the same slope.", "The integral of the spin density's size, which is 0.32 μB per atom, changes by 0.00% when squeezed and by 0.00% when stretched, so d ln m/d ln V is 0.00.", "Its elastic constants didn't settle whether the structure is mechanically stable, and these results are for it with its symmetry kept.", "The remaining notes are on the crystal's structure and ground state.", "The crystal's relaxation began in space group P2_13 with 76 atoms in the primitive cell, and didn't keep that symmetry.", "The magnetic order is undecided, since the lowest states are too close to rank with confidence."]}, "run_times": {"this_property": ["r²SCAN+U relaxation in a fixed cell, 6 runs (76 atoms, 54 k-points, spin-polarised): from 6.7 min (4 steps) to 15 min (7 steps) on 16 vCPUs (AMD EPYC), summing to 62 min.", "r²SCAN+U single point with band energies, 3 runs (76 atoms, 54 k-points, bands at 82 k-points, spin-polarised): 7.0 to 8.4 min each on 16 vCPUs, summing to 23 min.", "Together these used 23 vCPU-hours."]}}